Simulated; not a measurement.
{"formula": "RbMg4Sb2As", "space_group": "P4/mmm", "property": "electric field gradients and quadrupole couplings", "method": {"name": "r²SCAN+rVV10", "program": "dft", "known_error": "In our tests on 74 crystals, 83 quadrupole couplings of various elements lay typically 10% from the measured ones, and within 25% four times in five, though small ones can be far off."}, "notes": ["The gradients are for atoms at rest. Vzz is the tensor's principal value of largest size. A coupling is the size of eQVzz/h, for the isotope's tabulated quadrupole moment Q (Stone, IAEA, INDC(NDS)-0833, 2021).", "Spin–orbit coupling is left out, which can move the gradients at and beside Sb. In our tests it moved some heavy elements' by next to nothing, and Bi's in Bi₂Se₃ by over half.", "The remaining notes are on the crystal's structure and ground state.", "Without spin–orbit coupling, a narrow gap in r²SCAN+rVV10 of a compound of Sb, Te, Hg or Tl can be too wide as well as too narrow."], "structure": {"cell": {"a": 4.601, "c": 10.868}, "sites": [["Rb", "1a", 0, 0, 0], ["Mg", "4i", 0, 0.5, 0.3466], ["Sb", "2h", 0.5, 0.5, 0.2021], ["As", "1b", 0, 0, 0.5]], "relaxed_in": "r²SCAN+rVV10", "starting_structure": "a calculated one from the Open Quantum Materials Database"}, "values": {"sites": {"Rb": {"Vzz_1e21_V_per_m2": -0.081, "asymmetry": 0.0, "isotope": "87Rb", "quadrupole_coupling_size_MHz": 0.262, "highest_NQR_line_MHz": 0.131}, "Mg": {"Vzz_1e21_V_per_m2": -1.74, "asymmetry": 0.28, "isotope": "25Mg", "quadrupole_coupling_size_MHz": 8.36, "highest_NQR_line_MHz": 2.47}, "Sb": {"Vzz_1e21_V_per_m2": 3.75, "asymmetry": 0.0, "isotope": "121Sb", "quadrupole_coupling_size_MHz": 49.3, "highest_NQR_line_MHz": 14.8}, "As": {"Vzz_1e21_V_per_m2": -2.76, "asymmetry": 0.0, "Vzz_axis": "along c", "isotope": "75As", "quadrupole_coupling_size_MHz": 20.7, "highest_NQR_line_MHz": 10.4}}}, "ground_state": {"method": "r²SCAN+rVV10", "program": "dft", "energy_above_hull_meV_per_atom": 31, "magnetic_order": "none"}, "notes_on_the_results": {"notes": ["By Löwdin's projections, As's p orbital along the axis of Vzz holds 1.69 electrons, and the two across it 1.66 each on average. These counts move charge from anions to cations, so they compare only between sites with like neighbours, and to about 0.03 electron. In our tests an imbalance of under 0.2 electron followed the gradient poorly."]}, "run_times": {"this_property": ["r²SCAN+rVV10 single point with electric field gradients (8 atoms, 192 k-points): 13 s on 4 vCPUs (Intel Xeon).", "r²SCAN+rVV10 single point (8 atoms, 192 k-points): 15 s on 4 vCPUs (Intel Xeon).", "Together these used 1.9 vCPU-minutes."]}}